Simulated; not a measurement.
{"formula": "Na2Mg2P3O9N", "space_group": "P2_13", "property": "band gap under pressure", "method": {"name": "r²SCAN, from cells of slightly less and more volume with the shape and atoms relaxed, at 0 K", "program": "dft", "known_error": "In our tests of r²SCAN on nine mostly stiff crystals without moments, the gap's dE/d ln V was on average 1.0 eV from the measured one and its dE/dP 7 meV per GPa, though a soft crystal's error per GPa can be many times that."}, "notes": ["The remaining notes are on the crystal's structure and ground state.", "The gap in r²SCAN is typically 20 to 30% too narrow, by our tests."], "structure": {"cell": {"a": 9.238}, "sites": [["Na", "4a", 0.0377, 0.0377, 0.0377], ["Na", "4a", 0.7942, 0.7942, 0.7942], ["Mg", "4a", 0.3983, 0.3983, 0.3983], ["Mg", "4a", 0.5768, 0.5768, 0.5768], ["P", "12b", 0.0908, 0.261, 0.3415], ["O", "12b", 0.0041, 0.1333, 0.3993], ["O", "12b", 0.0132, 0.8711, 0.222], ["O", "12b", 0.0481, 0.806, 0.8263], ["N", "4a", 0.1994, 0.1994, 0.1994]], "relaxed_in": "r²SCAN", "starting_structure": "a measured one from the Crystallography Open Database"}, "values": {"gap_slope_with_pressure_meV_per_GPa": 86.4, "gap_slope_with_log_volume_eV": -6.41, "least_direct_gap_slope_with_log_volume_eV": -6.36, "hydrostatic_bulk_modulus_GPa": 74.2}, "ground_state": {"method": "r²SCAN", "program": "dft", "energy_above_hull_meV_per_atom": 0, "band_gap_eV": 6.01, "magnetic_order": "none"}, "notes_on_the_results": {"notes": ["With 2% less and more volume (steps of 0.02 in ln V), and the shape and atoms relaxed, the pressure changes by +1.54 and −1.42 GPa, which is a bulk modulus of 74.2 GPa.", "The r²SCAN gap changes by +129 meV when squeezed and by −127 meV when stretched, so dE/d ln V is −6.41 eV and dE/dP is 86.4 meV per GPa.", "The least direct gap changes by +128 meV when squeezed and by −126 meV when stretched, so its dE/d ln V is −6.36 eV and its dE/dP is 85.7 meV per GPa."]}, "run_times": {"this_property": ["r²SCAN relaxation in a fixed cell, 3 runs (68 atoms, 54 k-points): from 29 s (2 steps) to 62 s (7 steps) on 16 vCPUs (AMD EPYC), summing to 2.4 min.", "r²SCAN single point with band energies, 3 runs (68 atoms, 3×3×3 k-mesh, bands at 7 k-points): 14 to 18 s each on 16 vCPUs (AMD EPYC), summing to 48 s.", "Together these used 52 vCPU-minutes."]}}